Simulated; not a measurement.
{"formula": "La2CuO4", "space_group": "Cmce", "property": "infrared spectrum", "method": {"name": "PBEsol+U (U = 7 eV on Cu), from the harmonic vibrations at Γ and the Born charges", "program": "dft", "known_error": "In our tests of r²SCAN on 200 measured infrared and Raman lines of 41 crystals, half of the frequencies were within 1.6% and nine in ten within 7%, soft ones worst, but no intensity was compared with a measurement; none of those tests was in PBEsol+U."}, "notes": ["By symmetry, the optical modes are 5Ag + 4B1g + 3B2g + 6B3g, seen in Raman spectra alone; 7B1u + 6B2u + 4B3u, seen in infrared spectra alone; and 4Au, seen in neither.", "The lines are at their harmonic, transverse frequencies. Stability away from Γ wasn't calculated. Only some are described one by one, mostly the strongest. Intensities are areas, averaged over directions and for a mole of the formula as it's written. A relative one has the largest as 100, and is null where symmetry forbids the line. Brackets give the direction of the field that is absorbed. Only the main shares of the kinetic energy are given. A line with no motion named may still stretch bonds.", "The remaining notes are on the crystal's structure and ground state.", "A real form can lie above another if it is made at high pressure or temperature. DFT can also misrank two forms, as r²SCAN puts rutile above anatase, and hcp Co above bcc.", "r²SCAN can choose the wrong magnetic order, or give one to a crystal that really has none."], "caution": "Some of these results are doubtful; see the notes after them.", "structure": {"cell": {"a": 5.313, "b": 13.168, "c": 5.447}, "sites": [["La", "8f", 0, 0.1389, 0.4888], ["Cu", "4a", 0, 0, 0], ["O", "8e", 0.25, 0.4911, 0.25], ["O", "8f", 0, 0.1858, 0.0508]], "relaxed_in": "r²SCAN", "starting_structure": "a measured one from the Crystallography Open Database"}, "values": {"infrared_active_lines": 17, "strongest_line_cm-1": 214, "its_intensity_km_per_mol": 1918, "total_intensity_km_per_mol": 5922, "highest_polar_longitudinal_frequency_cm-1": 690, "lines": [{"frequency_cm-1": 45, "symmetry": "B3u (∥ a)", "relative_intensity": 42, "raman_active": false, "kinetic_energy": "O 89%"}, {"frequency_cm-1": 144, "symmetry": "B1u (∥ c)", "relative_intensity": 5, "raman_active": false, "kinetic_energy": "Cu 86%"}, {"frequency_cm-1": 214, "symmetry": "B2u (∥ b)", "relative_intensity": 100, "raman_active": false, "kinetic_energy": "O 79%, La 16%"}, {"frequency_cm-1": 229, "symmetry": "B1u (∥ c)", "relative_intensity": 49, "raman_active": false, "kinetic_energy": "O 90%"}, {"frequency_cm-1": 309, "symmetry": "B3u (∥ a)", "relative_intensity": 20, "raman_active": false, "kinetic_energy": "O 87%"}, {"frequency_cm-1": 345, "symmetry": "B1u (∥ c)", "relative_intensity": 19, "raman_active": false, "kinetic_energy": "O 85%"}, {"frequency_cm-1": 490, "symmetry": "B2u (∥ b)", "relative_intensity": 14, "raman_active": false, "kinetic_energy": "O 98%"}, {"frequency_cm-1": 643, "symmetry": "B3u (∥ a)", "relative_intensity": 20, "raman_active": false, "kinetic_energy": "O 85%", "motion": "stretches Cu–O"}, {"frequency_cm-1": 655, "symmetry": "B1u (∥ c)", "relative_intensity": 21, "raman_active": false, "kinetic_energy": "O 87%", "motion": "stretches Cu–O"}, {"frequency_cm-1": 667, "symmetry": "B3g", "relative_intensity": null, "raman_active": true, "kinetic_energy": "O 100%", "motion": "stretches Cu–O"}], "all_absorbing_lines_cm-1": [45, 113, 132, 144, 158, 160, 168, 214, 229, 309, 315, 339, 345, 385, 490, 643, 655], "their_relative_intensities": [42, 1, 0, 5, 2, 4, 3, 100, 49, 20, 2, 2, 19, 5, 14, 20, 21]}, "ground_state": {"method": "r²SCAN", "program": "dft", "energy_above_hull_meV_per_atom": 25, "magnetic_order": "antiferromagnetic"}, "notes_on_the_results": {"notes": ["Perturbation theory here doesn't take r²SCAN with spin, so the crystal was relaxed again in PBEsol+U, with a U of 7 eV on Cu. These results are for that crystal, and the structure that is given is the one from which it began. The new cell is 1.1% smaller, and its gap on the k-mesh is 1.37 eV.", "The Born charges, as means over directions and each element's atoms, are 4.17 for La, 1.97 for Cu and −2.58 for O.", "The polar mode at 45 cm⁻¹ is so soft that a small error in the forces would move it far.", "The remaining notes are on the crystal's structure and ground state.", "The crystal lies 25 meV per atom above another structure of this formula, one from the Materials Project in space group I4/mmm.", "Without a U, the gap in r²SCAN of a compound with moments on an open d shell can be several times too narrow."]}, "run_times": {"this_property": ["PBEsol+U single point, 4 runs (14 atoms, spin-polarised): from 7 s (36 k-points, light settings) to 28 s (75 k-points) on 4 vCPUs, summing to 56 s.", "PBEsol+U single point (14 atoms, 200 k-points, spin-polarised): 11 s on 16 vCPUs (AMD EPYC).", "PBEsol+U search for the lowest filling of the orbitals, 2 runs (14 atoms, 3×3×3 k-mesh, spin-polarised, light settings): 6 to 7 s each on 4 vCPUs (AMD EPYC).", "PBEsol+U relaxation (14 atoms, 75 k-points, spin-polarised, 7 steps): 28 s on 16 vCPUs (AMD EPYC).", "PBEsol+U single point with band energies, 3 runs (14 atoms, 200 k-points, spin-polarised): from 10 s (bands at 21 k-points) to 30 s (bands at 88 k-points) on 16 vCPUs, summing to 60 s.", "PBEsol+U DFPT Γ-point phonons, permittivity and Born charges with their ground state (14 atoms, 96 k-points, 8×8×8 k-mesh for the field's response in a reduced basis, spin-polarised): 3.5 min on 32 vCPUs (AMD EPYC).", "Together these used 2.4 vCPU-hours."]}}